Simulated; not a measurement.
{"formula": "KRhTe2", "space_group": "P-3m1", "property": "band gap", "method": {"name": "HSE06, without phonons or spin–orbit coupling, but for the values that name the coupling", "program": "dft", "known_error": "In our tests on 13 compounds of Ru, Rh or Os without moments, to which it gave under 2.3 eV, HSE06's gap was always wider than the measured one, by 0.35 eV on average."}, "notes": ["HSE06's band edges were sought on its k-mesh, at points where the ground state's bands lie at or near their edges, and where its own levels pointed to a narrower gap. So a place that symmetry doesn't fix is usually taken from those bands, and is only rough.", "The change that spin–orbit coupling makes to the gap is from HSE06 made self-consistent with it.", "Coordinates of k are in the reciprocal axes of the conventional cell."], "values": {"band_gap_eV": 0.97, "gap_type": "indirect", "valence_top_at": "Γ", "conduction_bottom_at": "near k = (0.27, 0, 0.33)", "least_direct_gap_eV": 1.55, "least_direct_gap_at": "near k = (0.23, 0, 0.27)", "band_gap_with_spin_orbit_eV": 0.6, "least_direct_gap_with_spin_orbit_eV": 1.36}, "structure": {"cell": {"a": 4.078, "c": 7.705}, "sites": [["K", "1a", 0, 0, 0], ["Rh", "1b", 0, 0, 0.5], ["Te", "2d", "1/3", "2/3", 0.3309]], "relaxed_in": "r²SCAN+rVV10", "starting_structure": "a calculated one from the Alexandria database"}, "ground_state": {"method": "r²SCAN+rVV10", "program": "dft", "energy_above_hull_meV_per_atom": 5, "band_gap_eV": 0.68, "band_gap_with_spin_orbit_eV": 0.35, "magnetic_order": "none"}, "run_times": {"this_property": ["HSE06 single point with band energies, 2 runs (4 atoms): 8 s (36 k-points, bands at 2 k-points) and 22 s (196 k-points, bands at 6 k-points) on 16 vCPUs (Intel Xeon).", "HSE06 single point (4 atoms, 196 k-points): 17 s on 16 vCPUs (Intel Xeon).", "HSE06+SOC single point with band energies (4 atoms, 36 k-points, bands at 2 k-points): 39 s on 16 vCPUs (Intel Xeon).", "Together these used 23 vCPU-minutes."]}}